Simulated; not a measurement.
{"series": "Bi adatoms at steps of Mg", "what_changes": "the step", "about": "These values are gathered from the members' own records, and the series may have further members that aren't given here. A pair of members is compared in the methods that have both. The methods disagree on it if two put it in opposite orders, each by more than any stated margin, and it's otherwise too close to tell if one is within that margin. Signs are counted likewise. A percentage is null where the mean size is within the margin. Agreement between methods doesn't show that they're right.", "quantities": [{"quantity": "barrier for hopping along the step's foot, in eV", "methods_and_checks": ["Plane-wave PAW in the DFT code. Sites and paths were searched on a learned potential that was corrected to each member's first method, and were converged in every semilocal one, while any hybrid's values are single points. The steps lie only four to six rows apart, and wider terraces weren't tried. That, the slab's thinness and its k-mesh can each move a small value by a large part of itself. A barrier for hopping is the highest saddle on the lowest route that was found from the adatom's lowest site to a copy of it, less that site's energy. Against 5 measured barriers along steps, r²SCAN+rVV10's median error is 35% (0.27 eV), and against 10 measured Ehrlich–Schwoebel barriers it is 0.15 eV (120% of their mean size), with 0.68 eV the worst. PBEsol's are 39% and 136%, and RPBE's 30% and 98%. Always guessing the median measured value would err by 18% and 0.05 eV (44%), so both miss our marks. It was noticed afterwards that one measured descent probably counts from a trap at the step's brink. Counted so, r²SCAN+rVV10's median error falls to 0.10 eV (85%), which still misses. Real steps have kinks, at which descent can be easier."], "members": [{"member": "a B step (with a triangular microfacet) of Mg(0001)", "r²SCAN+rVV10": 0.463, "PBEsol": 0.416, "RPBE": 0.393}, {"member": "an A step (with a square microfacet) of Mg(0001)", "r²SCAN+rVV10": 0.573, "PBEsol": 0.493, "RPBE": 0.472}], "agreement": {"margin": 0.02, "all methods": {"on_each_member's_sign": {"agree": 2, "disagree": 0}, "on_each_pair's_order": {"agree": 1, "disagree": 0}}, "PBEsol against r²SCAN+rVV10": {"on_each_member's_sign": {"agree": 2, "disagree": 0}, "on_each_pair's_order": {"agree": 1, "disagree": 0}, "mean_difference": -0.0635, "mean_absolute_difference_as_percent_of_the_mean_size": 12.3, "mean_absolute_difference_in_changes_between_members_as_percent_of_their_mean_size": 30.0}, "RPBE against r²SCAN+rVV10": {"on_each_member's_sign": {"agree": 2, "disagree": 0}, "on_each_pair's_order": {"agree": 1, "disagree": 0}, "mean_difference": -0.0855, "mean_absolute_difference_as_percent_of_the_mean_size": 16.5, "mean_absolute_difference_in_changes_between_members_as_percent_of_their_mean_size": 28.2}}}, {"quantity": "Ehrlich–Schwoebel barrier, by a hop, in eV", "methods_and_checks": ["Plane-wave PAW in the DFT code. Sites and paths were searched on a learned potential that was corrected to each member's first method, and were converged in every semilocal one, while any hybrid's values are single points. The steps lie only four to six rows apart, and wider terraces weren't tried. That, the slab's thinness and its k-mesh can each move a small value by a large part of itself. An Ehrlich–Schwoebel barrier is the descent's saddle less that of the terrace's hop. Against 5 measured barriers along steps, r²SCAN+rVV10's median error is 35% (0.27 eV), and against 10 measured Ehrlich–Schwoebel barriers it is 0.15 eV (120% of their mean size), with 0.68 eV the worst. PBEsol's are 39% and 136%, and RPBE's 30% and 98%. Always guessing the median measured value would err by 18% and 0.05 eV (44%), so both miss our marks. It was noticed afterwards that one measured descent probably counts from a trap at the step's brink. Counted so, r²SCAN+rVV10's median error falls to 0.10 eV (85%), which still misses. Real steps have kinks, at which descent can be easier."], "members": [{"member": "a B step (with a triangular microfacet) of Mg(0001)", "r²SCAN+rVV10": 0.521, "PBEsol": 0.546, "RPBE": 0.438}, {"member": "an A step (with a square microfacet) of Mg(0001)", "r²SCAN+rVV10": 0.434, "PBEsol": 0.469, "RPBE": 0.357}], "agreement": {"margin": 0.02, "all methods": {"on_each_member's_sign": {"agree": 2, "disagree": 0}, "on_each_pair's_order": {"agree": 1, "disagree": 0}}, "PBEsol against r²SCAN+rVV10": {"on_each_member's_sign": {"agree": 2, "disagree": 0}, "on_each_pair's_order": {"agree": 1, "disagree": 0}, "mean_difference": 0.03, "mean_absolute_difference_as_percent_of_the_mean_size": 6.3, "mean_absolute_difference_in_changes_between_members_as_percent_of_their_mean_size": 11.5}, "RPBE against r²SCAN+rVV10": {"on_each_member's_sign": {"agree": 2, "disagree": 0}, "on_each_pair's_order": {"agree": 1, "disagree": 0}, "mean_difference": -0.08, "mean_absolute_difference_as_percent_of_the_mean_size": 16.8, "mean_absolute_difference_in_changes_between_members_as_percent_of_their_mean_size": 6.9}}}, {"quantity": "Ehrlich–Schwoebel barrier, by exchange, in eV", "methods_and_checks": ["Plane-wave PAW in the DFT code. Sites and paths were searched on a learned potential that was corrected to each member's first method, and were converged in every semilocal one, while any hybrid's values are single points. The steps lie only four to six rows apart, and wider terraces weren't tried. That, the slab's thinness and its k-mesh can each move a small value by a large part of itself. An Ehrlich–Schwoebel barrier is the descent's saddle less that of the terrace's hop. Against 5 measured barriers along steps, r²SCAN+rVV10's median error is 35% (0.27 eV), and against 10 measured Ehrlich–Schwoebel barriers it is 0.15 eV (120% of their mean size), with 0.68 eV the worst. PBEsol's are 39% and 136%, and RPBE's 30% and 98%. Always guessing the median measured value would err by 18% and 0.05 eV (44%), so both miss our marks. It was noticed afterwards that one measured descent probably counts from a trap at the step's brink. Counted so, r²SCAN+rVV10's median error falls to 0.10 eV (85%), which still misses. Real steps have kinks, at which descent can be easier."], "members": [{"member": "a B step (with a triangular microfacet) of Mg(0001)", "r²SCAN+rVV10": -0.166, "PBEsol": -0.213, "RPBE": -0.069}, {"member": "an A step (with a square microfacet) of Mg(0001)", "r²SCAN+rVV10": -0.098, "PBEsol": -0.119, "RPBE": -0.04}], "agreement": {"margin": 0.02, "all methods": {"on_each_member's_sign": {"agree": 2, "disagree": 0}, "on_each_pair's_order": {"agree": 1, "disagree": 0}}, "PBEsol against r²SCAN+rVV10": {"on_each_member's_sign": {"agree": 2, "disagree": 0}, "on_each_pair's_order": {"agree": 1, "disagree": 0}, "mean_difference": -0.034, "mean_absolute_difference_as_percent_of_the_mean_size": 25.8, "mean_absolute_difference_in_changes_between_members_as_percent_of_their_mean_size": 38.2}, "RPBE against r²SCAN+rVV10": {"on_each_member's_sign": {"agree": 2, "disagree": 0}, "on_each_pair's_order": {"agree": 1, "disagree": 0}, "mean_difference": 0.0775, "mean_absolute_difference_as_percent_of_the_mean_size": 58.7, "mean_absolute_difference_in_changes_between_members_as_percent_of_their_mean_size": 57.4}}}, {"quantity": "energy at the step's foot, from the terrace, in eV", "methods_and_checks": ["Plane-wave PAW in the DFT code. Sites and paths were searched on a learned potential that was corrected to each member's first method, and were converged in every semilocal one, while any hybrid's values are single points. The steps lie only four to six rows apart, and wider terraces weren't tried. That, the slab's thinness and its k-mesh can each move a small value by a large part of itself. It is negative where the step's foot binds the adatom more strongly than the terrace does. It wasn't checked against measurements."], "members": [{"member": "a B step (with a triangular microfacet) of Mg(0001)", "r²SCAN+rVV10": -0.784, "PBEsol": -0.73, "RPBE": -0.624}, {"member": "an A step (with a square microfacet) of Mg(0001)", "r²SCAN+rVV10": -0.823, "PBEsol": -0.758, "RPBE": -0.653}], "agreement": {"margin": 0.02, "all methods": {"on_each_member's_sign": {"agree": 2, "disagree": 0}, "on_each_pair's_order": {"agree": 1, "disagree": 0}}, "PBEsol against r²SCAN+rVV10": {"on_each_member's_sign": {"agree": 2, "disagree": 0}, "on_each_pair's_order": {"agree": 1, "disagree": 0}, "mean_difference": 0.0595, "mean_absolute_difference_as_percent_of_the_mean_size": 7.4, "mean_absolute_difference_in_changes_between_members_as_percent_of_their_mean_size": 28.2}, "RPBE against r²SCAN+rVV10": {"on_each_member's_sign": {"agree": 2, "disagree": 0}, "on_each_pair's_order": {"agree": 1, "disagree": 0}, "mean_difference": 0.165, "mean_absolute_difference_as_percent_of_the_mean_size": 20.5, "mean_absolute_difference_in_changes_between_members_as_percent_of_their_mean_size": 25.6}}}, {"quantity": "adsorption energy at the step's foot, in eV", "methods_and_checks": ["Plane-wave PAW in the DFT code. Sites and paths were searched on a learned potential that was corrected to each member's first method, and were converged in every semilocal one, while any hybrid's values are single points. The steps lie only four to six rows apart, and wider terraces weren't tried. That, the slab's thinness and its k-mesh can each move a small value by a large part of itself. An adsorption energy is from the clean slab and the free atom, and is negative where the atom binds. Against 26 measured adsorption energies of metal atoms, nearly all on metals, r²SCAN+rVV10's median error is 26% (0.53 eV; always guessing the measured median gives 15%), and it binds too strongly in 21. That misses our mark of 10%."], "members": [{"member": "a B step (with a triangular microfacet) of Mg(0001)", "r²SCAN+rVV10": -3.52, "PBEsol": -3.811, "RPBE": -3.028}, {"member": "an A step (with a square microfacet) of Mg(0001)", "r²SCAN+rVV10": -3.656, "PBEsol": -3.911, "RPBE": -3.131}], "agreement": {"margin": 0.02, "all methods": {"on_each_member's_sign": {"agree": 2, "disagree": 0}, "on_each_pair's_order": {"agree": 1, "disagree": 0}}, "PBEsol against r²SCAN+rVV10": {"on_each_member's_sign": {"agree": 2, "disagree": 0}, "on_each_pair's_order": {"agree": 1, "disagree": 0}, "mean_difference": -0.273, "mean_absolute_difference_as_percent_of_the_mean_size": 7.6, "mean_absolute_difference_in_changes_between_members_as_percent_of_their_mean_size": 26.5}, "RPBE against r²SCAN+rVV10": {"on_each_member's_sign": {"agree": 2, "disagree": 0}, "on_each_pair's_order": {"agree": 1, "disagree": 0}, "mean_difference": 0.509, "mean_absolute_difference_as_percent_of_the_mean_size": 14.2, "mean_absolute_difference_in_changes_between_members_as_percent_of_their_mean_size": 24.3}}}]}